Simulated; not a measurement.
{"formula": "C4H10ClNO", "space_group": "P-1", "property": "spin–orbit splittings at the band edges", "method": {"name": "r²SCAN with spin–orbit coupling", "program": "dft", "known_error": "In our tests on 11 semiconductors with no atom heavier than tellurium, r²SCAN's split-off energies were typically 5% under the measured ones (in Carrier and Wei, arXiv:cond-mat/0403409), while its gaps are usually too narrow, and its spin splittings have had only one test against measurement (Sakano et al., arXiv:1205.3005)."}, "notes": ["The bands, and so the gap, were made self-consistent with spin–orbit coupling, with no atom moved.", "The crystal has an inversion, which with time reversal keeps every level twofold, so no band's spins are split.", "Coordinates of k are in the reciprocal axes of the conventional cell.", "The remaining notes are on the crystal's structure and ground state.", "In a crystal of molecules, the gap in r²SCAN+rVV10 was typically 35 to 45% narrower than by G₀W₀ in our tests."], "structure": {"cell": {"a": 4.956, "b": 7.762, "c": 8.14, "alpha": 99.5, "beta": 104.37, "gamma": 93.8}, "sites": [["C", "2i", 0.0616, 0.3045, 0.3681], ["C", "2i", 0.0724, 0.1569, 0.2169], ["C", "2i", 0.0858, 0.4373, 0.2517], ["C", "2i", 0.2334, 0.8346, 0.4992], ["H", "2i", 0.0825, 0.4785, 0.7681], ["H", "2i", 0.0535, 0.826, 0.387], ["H", "2i", 0.1051, 0.9455, 0.8257], ["H", "2i", 0.149, 0.7246, 0.9872], ["H", "2i", 0.232, 0.3181, 0.4858], ["H", "2i", 0.202, 0.2898, 0.0307], ["H", "2i", 0.2903, 0.5124, 0.2801], ["H", "2i", 0.2707, 0.1008, 0.2287], ["H", "2i", 0.2591, 0.9635, 0.5834], ["H", "2i", 0.4199, 0.8174, 0.4534], ["O", "2i", 0.1983, 0.6971, 0.5911], ["N", "2i", 0.05, 0.2895, 0.0992], ["Cl", "2i", 0.453, 0.2407, 0.8637]], "relaxed_in": "r²SCAN+rVV10", "starting_structure": "a measured one from the Crystallography Open Database"}, "values": {"r²SCAN_gap_without_the_coupling_eV": 5.86, "r²SCAN_gap_with_the_coupling_eV": 5.86, "valence_top_at": "near k = (0.38, −0.44, 0.35)", "conduction_bottom_at": "near k = (0.04, −0.4, 0.15)", "valence_spin_splitting_meV": 0, "valence_spin_splitting_coefficient_α_eV_Å": 0, "conduction_spin_splitting_meV": 0, "conduction_spin_splitting_coefficient_α_eV_Å": 0}, "ground_state": {"method": "r²SCAN+rVV10", "program": "dft", "energy_above_hull_meV_per_atom": 217, "magnetic_order": "none"}, "notes_on_the_results": {"notes": ["Without the coupling, neither edge is a threefold level that lies clear of the other bands, so no split-off energy is given.", "The remaining notes are on the crystal's structure and ground state.", "Its volume ends 5% smaller than in the measured structure from which it began. The calculation leaves out thermal and zero-point expansion.", "Another structure of this formula, a measured one (COD 2102701) in space group P2_1/c, made of separate Cl and C₄H₁₀ON groups whose atoms are bonded differently, lies 58 meV per atom below the crystal."]}, "run_times": {"this_property": ["r²SCAN single point, 2 runs (34 atoms): 7 s (40 k-points) and 11 s (144 k-points) on 16 vCPUs (AMD EPYC).", "r²SCAN single point with band energies, 3 runs (34 atoms, 40 k-points): from 6 s (bands at 15 k-points) to 10 s (bands at 156 k-points) on 16 vCPUs (AMD EPYC), summing to 24 s.", "r²SCAN+SOC single point with band energies (34 atoms, 40 k-points, with a search for the band edges over many further k-points): 14 s on 16 vCPUs (AMD EPYC).", "Together these used 15 vCPU-minutes."]}}